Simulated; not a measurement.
{"step": "CH3CH2CH2C* → CH3CH2CHC* + H*", "face": "TiN(100)", "about": "Part of a network of reactions for the thermal atomic layer deposition of TiN on itself. The slab was cut from the crystal at rev-vdW-DF2's lattice (a = 4.230 Å), and is 6.4 Å thick, with its lowest 50% of atoms held and N and Ti outermost. In rev-vdW-DF2 it had the lowest surface energy of 6 endings with the film's own formula, of 6 low-index faces that aren't polar, each in its smallest cell. In rev-vdW-DF2's tests of this slab with Cl, CO and an adatom, a finer k-mesh than the energies' moved an energy of adsorption by up to 0.03 eV (1.4%), a wider cell (where the site was the same) by 0.010 eV (0.5%), and more held layers by 0.12 eV (6.2%), where the percentages are of those energies' mean size. Its low work function can bring the program's warning of density in the vacuum, but 7.5 Å more vacuum moved the energies of NH₃, NH₂ and Br by under 0.001 eV (0.1% of their binding). Vibrations are taken on a rigid slab, so by the reduced mass the stretch of a bond to one of its N, other than H's, can be a quarter or more too low.", "method": "Plane-wave PAW DFT in our DFT code. rev-vdW-DF2 made the structures and vibrations, from starts that learned potentials proposed, and r²SCAN+rVV10, optB88-vdW and RPBE are single points on those structures. optB88-vdW is close kin to rev-vdW-DF2, so their agreement shows little, and RPBE has no dispersion, so it binds large fragments too weakly. A star marks what is adsorbed. Each fragment is alone in its cell on a clean face, where a film that grows is crowded and rough. Energies are electronic, with no zero-point energy unless they say so. The slab is Ti48N48, with its lowest 48 atoms held, in a cell of 1.07 nm² by 25 Å, with a dipole correction. Its k-mesh is 2×2 shifted for structures and 3×3 for energies, which are extrapolated from a Gaussian smearing of 0.2 eV. Each energy had a search for lower electronic states. rev-vdW-DF2's also tested for a magnet, and the other methods have spin only where it found one. Wavenumbers are with the slab held still, so by the reduced mass the stretch of a bond to one of its atoms is too low, by up to about half where that atom is much the lighter. Reactants and products are each at their lowest found, and apart, from runs that aren't among those timed here. Atoms count as bonded within 1.22 times the sum of their covalent radii plus 0.1 Å, and hollows of different stacking aren't told apart.", "search": "The learned potential PET-MAD began 18 scans and 40 guesses with the bonds half made, and refined the lowest, which it also tried at 24 other places. Another learned potential climbed from 32 copies of the lowest tops. DFT tried 3 of the lowest paths, and a lower one may exist. Moves between sites and conformers are taken to be faster than the step. One calculator jumped between all these structures, which is the likely cause of any warning on its trajectory's energy.", "known_errors": ["Against 15 barriers of small molecules on Ru, Rh, Ir and NiAl, derived from measurements (three are those of functionals that match molecular beams, one of them RPBE), the mean absolute error was 0.41 eV (46% of the mean size) in rev-vdW-DF2, 0.50 (55%) in r²SCAN+rVV10, 0.35 (39%) in optB88-vdW and 0.16 (18%) in RPBE. On average rev-vdW-DF2 put the 7 from the gas 0.56 eV (77%) too low, the 5 splittings on the surface 0.29 eV (31%) too low and the 3 recombinations 0.28 eV (22%) too high. In rev-vdW-DF2, 29 differences between them of over 0.2 eV (0.87 on average) were 58% off, and 86% had the right sign. So rev-vdW-DF2 missed our pass mark (0.2 eV and 25%, with differences under 50% off and 85% right in sign). RPBE met it. Trends between faces are barely tested. No measured case had a halogen, a precursor or a large ligand, or was on Mo or a silicide.", "A random 162 steps were searched again on PET-MAD alone, about three times as hard and from another seed. In rev-vdW-DF2 its top was over 0.1 eV lower (about 14% of a typical barrier) in 24, and that much higher in 11. Only 10 of the lower ones were converged saddles that lead to the products, and those were at most 0.5 eV lower.", "As a test of the program alone, VASP made r²SCAN+rVV10 single points on the same structures for 1099 steps of smaller fragments without spin. Its barriers differed from our DFT code's by a mean 0.004 eV (0.6% of their mean size), and by at most 0.03."], "outcome": "The top is a saddle that was converged on DFT's forces, with a negative curvature along its mode. DFT relaxations from its two sides gave the structures before and after it. Those could stop at 0.05 eV/Å, so either may be a shelf and no true minimum.", "top_above_the_reactants_eV": {"rev-vdW-DF2": 0.94, "r²SCAN+rVV10": 0.96, "optB88-vdW": 0.92, "RPBE": 1.02, "range": "0.10 eV, 10% of their mean size (0.04 eV without RPBE)"}, "reaction_energy_eV": {"rev-vdW-DF2": 0.53, "r²SCAN+rVV10": 0.48, "optB88-vdW": 0.47, "RPBE": 0.5, "range": "0.06 eV, 12% of their mean size (0.06 eV without RPBE)", "signs": "agree"}, "rates": {"about": "By transition-state theory, at kT/h over the highest in free energy of the top and the two sides, with no tunnelling, diffusion or count of equivalent paths. Where two fragments meet, a constant is per site, and is to be multiplied by both coverages. The adsorbate's atoms vibrate harmonically on a rigid slab, with imaginary modes and those under 50 cm⁻¹ raised to that, which understates the entropy of what is loosely bound.", "°C": [200, 300, 400], "forward": {"rev-vdW-DF2_zero_point_change_to_the_top_eV": -0.14, "rev-vdW-DF2_prefactor_over_the_top_at_300_°C_per_s": "2.8e+12", "log10_rate_constant_per_s": {"rev-vdW-DF2": [3.8, 5.4, 6.5], "r²SCAN+rVV10": [3.7, 5.3, 6.4], "optB88-vdW": [4.0, 5.6, 6.6], "RPBE": [3.0, 4.7, 5.9], "range": [1.0, 0.9, 0.7], "range_without_RPBE": [0.3, 0.3, 0.2]}}, "backward": {"rev-vdW-DF2_zero_point_change_to_the_top_eV": 0.01, "rev-vdW-DF2_prefactor_over_the_top_at_300_°C_per_s": "2.0e+12", "log10_rate_constant_per_s": {"rev-vdW-DF2": [7.9, 8.6, 9.2], "r²SCAN+rVV10": [7.2, 8.1, 8.7], "optB88-vdW": [7.4, 8.2, 8.9], "RPBE": [6.6, 7.6, 8.3], "range": [1.3, 1.0, 0.9], "range_without_RPBE": [0.7, 0.5, 0.5]}}}, "in_rev-vdW-DF2": {"apart": {"CH3CH2CH2C*": "C to 1 N and 2 Ti", "CH3CH2CHC*": "C to 1 N and 2 Ti; C to 1 Ti", "H*": "H to 1 Ti"}, "along_the_path": {"before": {"eV_against_the_top_on_the_structures_mesh": -0.86, "parting_C2–H3_Å": 1.11, "bonded": "C to 1 N and 2 Ti"}, "top": {"eV_against_the_top_on_the_structures_mesh": 0.0, "parting_C2–H3_Å": 1.87, "bonded": "C to 1 N and 2 Ti; C to 1 Ti; H to 1 Ti"}, "after": {"eV_against_the_top_on_the_structures_mesh": -0.02, "parting_C2–H3_Å": 2.19, "bonded": "C to 1 N and 2 Ti; C to 1 Ti; H to 1 Ti"}}, "at_the_top": {"bonds_to_the_slab_Å": {"C1–N(s)": [1.41], "C1–Ti(s)": [2.09, 2.27], "C2–Ti(s)": [2.46], "H3–Ti(s)": [1.77]}, "own_bonds_Å": {"C1–C2": 1.39, "C2–C5": 1.51, "C5–C8": 1.53}, "bader_charge_e": -0.48, "bader_charges_e": {"C1": -0.13, "C2": -0.08, "C5": 0.08, "C8": 0.03}, "work_function_eV": {"clean": 3.17, "with_it": 3.26}, "d_band_centre_of_the_bonded_atoms_when_clean_eV": 0.79, "largest_move_of_a_slab_atom_Å": 0.32, "wavenumbers_cm-1": "220i 67 80 142 193 252 356 411 459 473 609 754 805 878 923 1017 1069 1073 1240 1251 1318 1351 1411 1432 1436 1447 1500 2903 2922 2934 2959 2997 3007", "structure_Å": "C1 0.00 0.00 1.24; C2 0.53 0.75 2.29; H3 2.28 1.23 1.84; H4 0.26 1.81 2.37; C5 0.93 0.11 3.60; H6 1.61 0.80 4.13; H7 0.02 0.04 4.22; C8 1.58 -1.26 3.48; H9 2.49 -1.21 2.87; H10 1.84 -1.66 4.47; H11 0.90 -1.98 2.99; Ti(s) 1.77 0.94 0.17; Ti(s) 0.08 -1.64 -0.06; N(s) -0.42 0.61 0.04"}}, "run_times": ["a search for a fragment's poses with the learned potential PET-MAD (107 atoms): 1,018 s on 16 vCPUs (Intel Xeon).", "a search for a step's saddles with the learned potential PET-MAD (107 atoms): 877 s on 16 vCPUs (Intel Xeon).", "rev-vdW-DF2 search for a saddle and its ends in our DFT code, with the learned potential PET-MAD choosing the steps (107 atoms): 1,376 s on 16 vCPUs (Intel Xeon).", "rev-vdW-DF2 relaxation of a slab in our DFT code (96 atoms): 72 s on 16 vCPUs (Intel Xeon).", "rev-vdW-DF2 single point on a slab in our DFT code, with a search for lower electronic states, 3 runs (96 to 107 atoms): 53 to 1,195 s each on 16 vCPUs (AMD EPYC, Intel Xeon).", "r²SCAN+rVV10 single point on a slab in our DFT code, with a search for lower electronic states, 2 runs (96 to 107 atoms): 141 to 547 s each on 16 vCPUs (AMD EPYC, Intel Xeon).", "optB88-vdW single point on a slab in our DFT code, with a search for lower electronic states, 2 runs (96 to 107 atoms): 53 to 90 s each on 16 vCPUs (AMD EPYC, Intel Xeon).", "RPBE single point on a slab in our DFT code, with a search for lower electronic states, 2 runs (96 to 107 atoms): 43 to 125 s each on 16 vCPUs (AMD EPYC, Intel Xeon).", "searches for saddles and their ends with a learned potential, and not DFT (107 atoms): 25 s on one shared H100.", "rev-vdW-DF2 force constants of an adsorbate by finite differences in our DFT code, 2 runs (107 atoms): 398 to 862 s each on 16 vCPUs (AMD EPYC)."]}